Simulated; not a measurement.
{"formula": "Hf4CN3", "space_group": "Pm-3m", "property": "electron–phonon coupling and superconductivity", "method": {"name": "Harmonic phonons and their coupling to the electrons by linear response in r²SCAN, without spin–orbit coupling, and then the isotropic Eliashberg equations, with an assumed μ* of 0.13, the conventional value (arXiv:cond-mat/9604124), which we take at the phonons' root mean square energy", "program": "dft", "known_error": "In our tests on 39 superconductors it gave 0.3 to 5.5 times the measured transition temperature, and typically 1.3 times, on 20 its λ was typically 1.5 times the value inferred from experiment, and a few metals that hardly superconduct, or don't, got transitions of up to 12 K."}, "notes": ["The mesh of phonons stands for a supercell 16 Å wide. The electrons' smearing of 0.4 eV, with which the phonons were calculated, can hide a weak charge-density wave. For the sums over the Fermi surface, the phonons and their coupling were interpolated onto a much denser mesh.", "Our own script gets the gap at 0 K, which is Δ and not 2Δ, from the isotropic transition by Mitrović's fit, the coherence length from that gap, and the penetration depth from λ and the plasma energy, as means over directions for a crystal without defects."], "structure": {"cell": {"a": 4.554}, "sites": [["Hf", "1a", 0, 0, 0], ["Hf", "3c", 0, 0.5, 0.5], ["C", "1b", 0.5, 0.5, 0.5], ["N", "3d", 0.5, 0, 0]], "relaxed_in": "r²SCAN", "starting_structure": "a calculated one from the Alexandria database"}, "values": {"electron_phonon_coupling_lambda": 0.65, "lambda_by_the_element_that_moves": {"Hf": 0.42, "C": 0.05, "N": 0.18}, "three_lowest_branches_share_of_lambda_percent": 24, "most_strongly_coupled_share_of_the_zone_that_gives_half_of_lambda_percent": 42, "superconducting_temperature_K": 5.5, "superconducting_temperature_at_other_mu_star_K": {"0.10": 7.8, "0.16": 3.7}, "superconducting_temperature_anisotropic_K": 6.0, "superconducting_temperature_by_mcmillans_formula_K": 6.5, "superconducting_temperature_by_allen_and_dynes_formula_K": 6.8, "superconducting_gap_meV": 0.84, "gap_spread_percent": 51, "london_penetration_depth_nm": 34, "coherence_length_nm": 150, "sommerfeld_coefficient_with_phonon_enhancement_mJ_per_K2_per_mol_of_formula_units": 8.1, "states_of_both_spins_at_fermi_level_per_eV_per_atom": 0.26, "plasma_energy_eV": 7.5, "root_mean_square_fermi_speed_1e6_m_per_s": 0.99, "coupling_weighted_logarithmic_mean_phonon_energy_meV": 27, "coupling_weighted_root_mean_square_phonon_energy_meV": 41, "lambda_times_mean_square_phonon_energy_meV2": 1100, "phonon_energy_below_which_half_of_lambda_lies_meV": 20, "highest_phonon_energy_meV": 79}, "ground_state": {"method": "r²SCAN", "program": "dft", "energy_above_hull_meV_per_atom": 13, "magnetic_order": "none"}, "notes_on_the_results": {"notes": ["The anisotropic transition temperature is from equations that let the gap vary over the Fermi surface, and follow the density of states away from the Fermi level. At a quarter of that temperature, the middle 90% of the states at the Fermi level have gaps of 0.61 to 1.07 meV, a spread of 51% of their mean.", "With an eighth of the points on the mesh for the Fermi surface, λ comes out within 1%, and the transition within 0.1 K. The full mesh's density of states is within 3% of the converged one. There were 2 runs, in which the phonons' mesh, the k-points and the Fermi surface's mesh stood for supercells of the following widths. At 14, 27 and 82 Å, the softest phonons depended much on their interpolation, and λ was 0.65. The run at 16, 32 and 95 Å gave this result."]}, "run_times": {"this_property": ["r²SCAN single point, 2 runs (8 atoms): 4 s (11×11×11 k-mesh) and 5 s (5×5×5 k-mesh) on 4 vCPUs (AMD EPYC).", "r²SCAN relaxation (8 atoms, 500 k-points, 2 steps): 7 s on 4 vCPUs (AMD EPYC).", "r²SCAN DFPT electron–phonon coupling with its ground state, Boltzmann resistivity and Eliashberg equations (8 atoms, 6×6×6 k-mesh, 3×3×3 q-mesh, 18×18×18 fine k- and q-mesh): 6.8 min on 16 vCPUs (AMD EPYC).", "r²SCAN DFPT electron–phonon coupling with its ground state, Boltzmann resistivity and Eliashberg equations (8 atoms, 256 k-points, 32-point q-mesh, 6,912-point fine k- and q-mesh): 5.7 min on 60 vCPUs (AMD EPYC).", "Together these used 7.5 vCPU-hours."]}}